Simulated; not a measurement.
{"formula": "WNi3Zn2", "space_group": "P4/mmm", "property": "relaxed structure and formation energy", "method": {"name": "r²SCAN", "program": "dft", "known_error": "On alloys and other crystals with few anions or none in our tests, it missed measured formation enthalpies by 0.05 eV per atom and volumes by 1.5% on average. Its competing phases and elements may have used any of our builds. Put on one zero, their energies agreed within 0.13 meV per atom in nine of ten, but about one magnetic run in fifty ended in another state."}, "notes": ["A learned potential took the relaxation's first steps, and DFT finished it. No distortion of lower symmetry was looked for, except any that an order of spins or orbitals brings, so the crystal may be unstable against one.", "The values with spin–orbit coupling rest on a further run, with no atom moved. All the others leave it out.", "The hull is built from a list of measured and predicted phases of these elements, in the same method. Most of those were relaxed by a learned potential and then loosely by DFT, which in a few left the potential's cell as it was.", "In our tests the cohesive energies of 22 transition metals missed by 0.4 eV per atom on average, and a compound carries its elements' errors in proportion.", "The states at the Fermi level are averaged over about 0.1 eV.", "A label such as Ni1 counts that element's sites, in the structure's order.", "The formation energy is relative to bcc W, ferromagnetic fcc Ni and hcp Zn.", "Our list of phases has no other structure of this formula, so none was compared."], "values": {"formation_energy_eV_per_atom": -0.146, "energy_above_hull_meV_per_atom": 40, "cohesive_energy_eV_per_atom": 4.29, "band_gap_eV": 0.0, "states_at_fermi_level_per_eV_per_atom": 0.49, "unenhanced_sommerfeld_coefficient_mJ_per_K2_per_mol_of_atoms": 1.16, "density_g_per_cm3": 11.25, "volume_Å3_per_atom": 12.07, "magnetic_order": "none", "formation_energy_with_spin_orbit_eV_per_atom": -0.141, "band_gap_with_spin_orbit_eV": 0.0, "states_at_fermi_level_with_spin_orbit_per_eV_per_atom": 0.49, "dimensions_of_bonding": 3, "is_polar": false, "nearest_neighbours_Å": {"Ni–Zn": 2.49, "W–Ni": 2.62}, "neighbours": {"W": "8 Ni at 2.62 Å and 4 W at 2.67 Å [cuboctahedron]", "Ni1": "8 Zn at 2.49 Å and 4 Ni at 2.67 Å [cuboctahedron]", "Ni2": "4 Zn at 2.51 Å, 4 W at 2.62 Å and 4 Ni at 2.67 Å [cuboctahedron]", "Zn": "8 Ni (4 at 2.49 and 4 at 2.51 Å) and 4 Zn at 2.67 Å [cuboctahedron]"}, "shortest_distances_of_other_pairs_Å": {"W–Zn": 3.47}, "lowest_mixture_of_other_formulas": [{"formula": "NiZn", "space_group": "P4/mmm", "share_of_atoms": 0.6, "formation_energy_eV_per_atom": -0.254, "structure_is_from": "the Materials Project"}, {"formula": "WNi6Zn", "space_group": "P4/mmm", "share_of_atoms": 0.267, "formation_energy_eV_per_atom": -0.126, "structure_is_from": "OQMD"}, {"formula": "W", "share_of_atoms": 0.133}], "energy_above_that_mixture_meV_per_atom": 40}, "structure": {"cell": {"a": 2.666, "c": 10.19}, "sites": [["W", "1a", 0, 0, 0], ["Ni", "1d", 0.5, 0.5, 0.5], ["Ni", "2h", 0.5, 0.5, 0.178], ["Zn", "2g", 0, 0, 0.3408]], "relaxed_in": "r²SCAN", "before_relaxation": {"source": "a calculated one from the Alexandria database", "space_group": "P4/mmm", "cell": {"a": 2.704, "c": 10.304}, "sites": [["W", "1a", 0, 0, 0], ["Ni", "1d", 0.5, 0.5, 0.5], ["Ni", "2h", 0.5, 0.5, 0.1762], ["Zn", "2g", 0, 0, 0.3398]]}}, "notes_on_the_results": {"notes": ["No lower state came from starting with parallel or opposed spins."]}, "run_times": {"relaxation_and_ground_state": ["The learned potential PET-OMat, first guess at the structure, which DFT may not use (6 atoms): 8 s on 4 vCPUs (Intel Xeon).", "r²SCAN single point, 12 runs: from 6 s (6 atoms, 484 k-points, light settings) to 28 s (12 atoms, 256 k-points, spin-polarised, light settings) on 4 vCPUs (AMD EPYC), summing to 2.8 min.", "r²SCAN relaxation (6 atoms, 512 k-points, 6 steps): 10 s on 4 vCPUs (AMD EPYC).", "r²SCAN relaxation (6 atoms, 1,176 k-points, 5 steps): 11 s on 16 vCPUs (AMD EPYC).", "r²SCAN single point with band energies (6 atoms, 676 k-points, bands at 288 k-points): 13 s on 4 vCPUs (AMD EPYC).", "r²SCAN single point with density of states (6 atoms, 363 k-points, 2,904-point k-mesh for the density of states): 12 s on 4 vCPUs (AMD EPYC).", "r²SCAN+SOC single point with density of states (6 atoms, 363 k-points, 2,904-point k-mesh for the density of states): 11 s on 16 vCPUs (AMD EPYC).", "Together these used 20 vCPU-minutes."]}}